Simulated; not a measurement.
{"material": "amorphous SiO₂/largely crystalline HfO₂ with an oxide layer of 75% B and 25% Hg", "family": "dipole layers between amorphous silica and largely crystalline hafnia", "design": {"dopant": "Hg", "codopant": "B", "share": 75}, "added_cations_1e14_per_cm2": {"B": 5.44, "Hg": 1.81}, "method": "Learned potentials made this structure. NEP89 quenched the two films, and PET-MAD relaxed them, and then, with every mass set to 25 u, melted the middle of the stack at 5000 K, held it at 3200 K for 4.5 ps, cooled it to 1400 K in 9 ps and then to 100 K, and relaxed it. r²SCAN at 500 eV (PAW, Γ point, dipole correction) then relaxed it for up to 12 steps, towards 0.12 eV/Å. Atoms tagged 0 stayed where the potentials put them, and those tagged 2 moved as one body. The undoped stacks' and crystalline oxides' values were calculated beforehand in the DFT code, with the same PAW files. A threshold shift is the vacuum step of a blank, which is the same stack with a layer of HfO₂, less this stack's.", "check_against_measurements": "This method missed its check: for six elements, differences between mean shifts were 0.32 V off, where 0.25 was allowed and predicting no change gives 0.44. That supports a large change's direction, and not its size. The other quantities are unchecked. No measured shift was compared for B. No measured shift was compared for Hg.", "limits": "There is no silicon channel, gate metal or fixed charge, and the layer was put at the interface by hand. The potentials have no explicit long-range electrostatics. PET-MAD's energies favour large dipoles more than r²SCAN's do, so it probably exaggerates differences between layers. The slab's free faces can set its gap. The melt's height is fixed by an assumed volume for each oxide, which the added thickness mostly repeats.", "note": "This is one small glass. Its step scatters from glass to glass by 0.6 to 1.2 V, depending on the layer, so only the mean of many is a prediction. A state's shares are as the DFT code divides it among the atoms, and another division would give other shares.", "zero_of_the_shifts": "The blank only adds HfO₂ to HfO₂, which should shift nothing, yet its vacuum step lies 0.26 ± 0.05 V from that of the stack with no layer, for an unknown cause. So the zero of these shifts is unsure by about that much, and those from the blank were mostly more negative than the measured ones.", "threshold_shift_of_all_cells_V": {"mean": -0.563, "standard_error": 0.1, "cells": 96, "mean_from_the_stack_with_no_layer": -0.303}, "r2SCAN": {"vacuum_step_hafnia_less_silica_eV": -1.525, "slab_gap_eV": 3.578, "highest_filled_state_shares": {"O": 0.9, "Si": 0.03, "Hf": 0.0, "B": 0.0, "Hg": 0.06}, "lowest_empty_state_shares": {"O": 0.49, "Si": 0.04, "Hf": 0.02, "B": 0.03, "Hg": 0.42}, "threshold_shift_V": -0.156, "largest_force_left_eV_per_angstrom": 0.095, "dopants": {"B": {"effective_coordination_number": 2.98, "oxygen_bond_angstrom": 1.369, "share_of_its_oxygens_on_Si": 0.53, "share_of_its_oxygens_on_Hf": 0.41}, "Hg": {"effective_coordination_number": 2.03, "oxygen_bond_angstrom": 2.005, "share_of_its_oxygens_on_Si": 0.75, "share_of_its_oxygens_on_Hf": 0.25}}, "Si_O_Si_bridges": 40, "oxygens_on_one_Si": 16, "O_O_bonds": 0}, "structure_from_the_learned_potentials": {"cell_angstrom": [10.5, 10.5, 29.0], "elements": "O O Si O O Si O Si Si O O O Si O O O O O O O O O O Si O O O O O Si Si O Si Si O O O O Si O O O O Si Si O Si Si Si O O Si Si O Si O O O Si O O O Si O Si O O Si O O O Si O O Hf O O O Hf O Hf O O O O O O Hf O O Hf O O O O O Hf O Hf O Hf O Hf O Hf Hf O Hf Hf Hf O Hf O O Hf O O Hf O Hf O Hf O O O O O O O O Hf Hf O Hf O O O O Hf O Hf O O O O B O O O O O B O B O B O O B Hg B Hg O", "tags": "1011100100000111101111000110011001011110001000101000001011010010000110101212212112111221121111211222112222122221212121221122122111121112222112121111111111111111111", "positions_angstrom": [[8.917, 3.784, 11.265], [4.267, 9.809, 8.841], [4.34, 0.452, 13.246], [2.971, 3.259, 15.569], [2.109, 3.822, 18.042], [1.011, 0.326, 6.794], [6.202, 9.382, 6.92], [0.432, 9.228, 13.06], [4.406, 6.244, 7.262], [1.91, 1.123, 5.692], [3.037, 5.492, 7.653], [6.726, 3.792, 5.233], [10.164, 8.204, 6.681], [1.11, 6.475, 10.092], [9.922, 2.661, 17.524], [5.283, 0.148, 11.962], [0.966, 7.913, 12.275], [7.624, 4.59, 7.651], [2.4, 0.626, 10.446], [9.364, 9.159, 13.408], [5.618, 3.679, 15.412], [7.635, 9.468, 11.193], [8.337, 10.475, 7.911], [10.288, 6.881, 9.222], [7.386, 8.302, 8.959], [1.932, 3.875, 9.395], [6.728, 6.93, 11.103], [5.408, 3.419, 7.514], [9.9, 5.67, 8.216], [6.91, 0.192, 11.964], [8.254, 9.736, 14.455], [10.489, 1.35, 7.499], [3.357, 1.663, 6.219], [1.993, 7.365, 11.15], [8.288, 2.269, 6.579], [2.5, 6.579, 14.295], [3.22, 6.553, 11.875], [7.342, 8.515, 15.044], [7.748, 8.002, 10.48], [9.252, 4.658, 5.729], [2.946, 2.609, 7.5], [0.332, 9.541, 6.068], [2.499, 8.582, 10.212], [2.288, 4.052, 7.828], [7.985, 3.82, 6.26], [8.599, 2.178, 9.215], [7.85, 2.85, 10.482], [4.647, 9.438, 7.3], [2.739, 9.953, 9.378], [0.233, 6.815, 6.046], [1.908, 10.267, 8.018], [6.268, 4.406, 8.504], [8.918, 1.454, 7.817], [4.84, 5.424, 5.896], [4.263, 3.325, 14.563], [10.433, 8.205, 8.295], [0.707, 10.473, 12.031], [6.586, 3.766, 9.952], [7.622, 9.087, 7.574], [9.22, 7.283, 10.392], [4.16, 0.255, 6.446], [5.475, 5.844, 8.471], [2.079, 4.311, 16.449], [4.175, 7.852, 7.052], [10.364, 5.351, 6.684], [8.543, 8.26, 6.521], [1.026, 4.237, 6.827], [3.749, 6.087, 13.372], [4.505, 9.663, 14.23], [4.233, 2.712, 5.302], [7.304, 1.642, 11.376], [5.255, 3.833, 5.918], [7.277, 5.21, 14.666], [6.772, 0.798, 23.707], [0.043, 2.452, 19.407], [6.776, 4.298, 23.717], [1.521, 0.796, 23.708], [8.532, 1.884, 19.44], [2.817, 9.538, 23.339], [4.074, 2.507, 18.504], [6.83, 5.988, 19.426], [9.542, 2.546, 21.948], [10.077, 8.22, 15.847], [0.552, 4.571, 16.022], [5.825, 0.797, 20.064], [9.214, 7.798, 23.76], [6.82, 6.044, 21.755], [4.405, 7.902, 18.305], [7.953, 4.454, 18.733], [6.817, 9.548, 21.75], [9.55, 8.076, 17.773], [0.159, 0.613, 20.203], [4.149, 0.095, 16.351], [3.436, 9.683, 18.955], [6.822, 2.554, 21.753], [0.578, 9.342, 17.966], [9.273, 4.77, 17.033], [1.569, 6.042, 21.755], [2.819, 2.542, 23.341], [6.773, 7.799, 23.709], [7.126, 9.375, 19.646], [0.317, 4.304, 20.124], [8.069, 9.544, 23.334], [4.289, 9.54, 21.948], [0.155, 0.796, 22.234], [8.07, 2.544, 23.338], [5.902, 9.423, 18.127], [8.07, 6.045, 23.34], [2.818, 6.04, 23.343], [0.154, 7.795, 22.234], [3.962, 7.792, 23.766], [6.741, 2.678, 19.585], [3.967, 4.29, 23.767], [1.871, 7.808, 16.216], [5.403, 7.792, 22.238], [8.496, 9.948, 18.245], [4.292, 6.042, 21.955], [8.413, 1.295, 17.245], [1.521, 7.792, 23.71], [0.158, 4.295, 22.238], [5.73, 4.377, 20.116], [4.731, 0.625, 18.146], [9.214, 0.792, 23.759], [9.541, 9.546, 21.942], [7.311, 0.168, 13.52], [3.962, 0.787, 23.761], [1.572, 2.552, 21.754], [6.511, 1.717, 17.728], [0.515, 7.893, 20.118], [2.918, 5.722, 16.456], [6.376, 6.974, 15.688], [5.408, 4.294, 22.242], [5.601, 7.772, 20.051], [1.263, 6.103, 19.616], [2.974, 6.805, 19.073], [4.294, 2.544, 21.954], [1.568, 9.543, 21.752], [9.217, 4.293, 23.761], [5.403, 0.792, 22.236], [8.135, 7.617, 19.385], [1.5, 9.758, 19.566], [1.525, 4.295, 23.716], [10.416, 6.196, 18.124], [9.542, 6.045, 21.951], [5.777, 6.462, 17.712], [2.742, 2.632, 18.475], [1.223, 9.302, 14.483], [1.899, 1.614, 18.827], [3.942, 4.448, 13.418], [8.215, 6.482, 16.753], [2.808, 0.558, 12.779], [0.857, 8.494, 15.53], [4.662, 8.258, 16.177], [6.941, 4.008, 15.328], [5.121, 6.661, 14.024], [2.446, 6.726, 15.642], [8.73, 0.262, 15.611], [7.946, 3.418, 16.026], [4.417, 9.512, 15.579], [7.166, 5.825, 12.688], [1.979, 0.399, 11.732], [0.218, 3.795, 10.337], [4.624, 1.893, 13.924]]}, "structure_after_r2SCAN": {"cell_angstrom": [10.5, 10.5, 29.0], "elements": "O O Si O O Si O Si Si O O O Si O O O O O O O O O O Si O O O O O Si Si O Si Si O O O O Si O O O O Si Si O Si Si Si O O Si Si O Si O O O Si O O O Si O Si O O Si O O O Si O O Hf O O O Hf O Hf O O O O O O Hf O O Hf O O O O O Hf O Hf O Hf O Hf O Hf Hf O Hf Hf Hf O Hf O O Hf O O Hf O Hf O Hf O O O O O O O O Hf Hf O Hf O O O O Hf O Hf O O O O B O O O O O B O B O B O O B Hg B Hg O", "tags": "1011100100000111101111000110011001011110001000101000001011010010000110101212212112111221121111211222112222122221212121221122122111121112222112121111111111111111111", "positions_angstrom": [[8.902, 3.7, 11.299], [4.267, 9.809, 8.841], [4.291, 0.466, 13.219], [3.044, 3.336, 15.534], [2.23, 3.902, 18.009], [1.011, 0.326, 6.794], [6.202, 9.382, 6.92], [0.411, 9.269, 13.011], [4.406, 6.244, 7.262], [1.91, 1.123, 5.692], [3.037, 5.492, 7.653], [6.726, 3.792, 5.233], [10.164, 8.204, 6.681], [1.116, 6.49, 10.085], [10.015, 2.726, 17.507], [5.222, 0.104, 11.942], [0.946, 7.938, 12.254], [7.624, 4.59, 7.651], [2.399, 0.657, 10.419], [9.348, 9.209, 13.382], [5.687, 3.669, 15.329], [7.568, 9.387, 11.232], [8.337, 10.475, 7.911], [10.288, 6.881, 9.222], [7.386, 8.302, 8.959], [1.898, 3.893, 9.388], [6.724, 6.832, 11.031], [5.408, 3.419, 7.514], [9.9, 5.67, 8.216], [6.847, 0.15, 11.94], [8.243, 9.795, 14.429], [10.489, 1.35, 7.499], [3.357, 1.663, 6.219], [1.988, 7.39, 11.139], [8.288, 2.269, 6.579], [2.512, 6.596, 14.253], [3.24, 6.607, 11.852], [7.362, 8.564, 15.036], [7.727, 7.954, 10.469], [9.252, 4.658, 5.729], [2.946, 2.609, 7.5], [0.332, 9.541, 6.068], [2.49, 8.614, 10.214], [2.288, 4.052, 7.828], [7.985, 3.82, 6.26], [8.599, 2.178, 9.215], [7.824, 2.814, 10.477], [4.647, 9.438, 7.3], [2.741, 9.97, 9.371], [0.233, 6.815, 6.046], [1.908, 10.267, 8.018], [6.268, 4.406, 8.504], [8.918, 1.454, 7.817], [4.84, 5.424, 5.896], [4.307, 3.362, 14.499], [10.433, 8.205, 8.295], [0.674, 10.498, 11.963], [6.585, 3.759, 9.947], [7.622, 9.087, 7.574], [9.213, 7.265, 10.388], [4.16, 0.255, 6.446], [5.475, 5.844, 8.471], [2.169, 4.391, 16.424], [4.175, 7.852, 7.052], [10.364, 5.351, 6.684], [8.543, 8.26, 6.521], [1.026, 4.237, 6.827], [3.777, 6.134, 13.34], [4.448, 9.698, 14.23], [4.233, 2.712, 5.302], [7.236, 1.578, 11.304], [5.255, 3.833, 5.918], [7.308, 5.27, 14.649], [6.925, 0.867, 23.699], [0.126, 2.516, 19.396], [6.928, 4.366, 23.709], [1.674, 0.865, 23.7], [8.623, 1.942, 19.41], [2.97, 9.607, 23.33], [4.17, 2.57, 18.542], [6.945, 6.062, 19.413], [9.695, 2.615, 21.94], [10.112, 8.313, 15.82], [0.639, 4.649, 16.013], [5.942, 0.849, 20.052], [9.367, 7.867, 23.752], [6.973, 6.113, 21.747], [4.491, 7.962, 18.317], [8.07, 4.527, 18.723], [6.97, 9.617, 21.742], [9.614, 8.16, 17.743], [0.27, 0.678, 20.19], [4.209, 0.158, 16.354], [3.527, 9.743, 18.949], [6.974, 2.623, 21.745], [0.667, 9.379, 17.966], [9.358, 4.847, 17.021], [1.722, 6.111, 21.747], [2.972, 2.611, 23.333], [6.926, 7.868, 23.7], [7.218, 9.463, 19.622], [0.428, 4.363, 20.11], [8.221, 9.613, 23.326], [4.442, 9.609, 21.94], [0.308, 0.865, 22.226], [8.222, 2.613, 23.33], [5.981, 9.494, 18.108], [8.222, 6.114, 23.332], [2.971, 6.109, 23.335], [0.307, 7.864, 22.226], [4.115, 7.861, 23.757], [6.844, 2.742, 19.577], [4.12, 4.359, 23.759], [1.905, 7.882, 16.142], [5.556, 7.861, 22.229], [8.564, 10.026, 18.199], [4.444, 6.111, 21.946], [8.486, 1.387, 17.198], [1.674, 7.861, 23.702], [0.311, 4.364, 22.23], [5.861, 4.454, 20.109], [4.812, 0.69, 18.135], [9.366, 0.861, 23.751], [9.693, 9.615, 21.934], [7.261, 0.188, 13.495], [4.114, 0.856, 23.753], [1.724, 2.621, 21.746], [6.593, 1.79, 17.718], [0.629, 7.96, 20.124], [2.991, 5.812, 16.422], [6.411, 7.023, 15.688], [5.561, 4.363, 22.234], [5.711, 7.842, 20.041], [1.341, 6.17, 19.602], [3.052, 6.861, 19.06], [4.447, 2.614, 21.946], [1.72, 9.612, 21.743], [9.37, 4.362, 23.753], [5.556, 0.861, 22.227], [8.228, 7.7, 19.36], [1.595, 9.811, 19.557], [1.677, 4.364, 23.708], [10.483, 6.279, 18.113], [9.694, 6.114, 21.943], [5.856, 6.522, 17.71], [2.837, 2.707, 18.456], [1.225, 9.377, 14.416], [1.982, 1.691, 18.783], [3.991, 4.496, 13.367], [8.272, 6.531, 16.721], [2.76, 0.576, 12.758], [0.887, 8.566, 15.468], [4.697, 8.317, 16.188], [6.996, 4.054, 15.298], [5.137, 6.716, 14.011], [2.485, 6.793, 15.593], [8.731, 0.348, 15.555], [8.005, 3.488, 16.01], [4.435, 9.563, 15.585], [7.146, 5.846, 12.681], [1.951, 0.426, 11.692], [0.191, 3.781, 10.349], [4.605, 1.925, 13.844]]}, "run_times": ["melt and quench of 2 cells with the learned potential PET-MAD, 64 runs (163 atoms): 2,008 to 6,392 s each on 4 vCPUs (AMD EPYC, Intel Xeon).", "r²SCAN relaxation, 120 runs (163 atoms): 135 to 1,587 s each on 16 vCPUs (AMD EPYC, Intel Xeon).", "HSE06 single point, 3 runs (163 atoms): 745 to 1,022 s each on 16 vCPUs (Intel Xeon)."]}